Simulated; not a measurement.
{"formula": "C24H40N2Si2", "space_group": "P-1", "property": "refractive index and optical absorption", "method": {"name": "r²SCAN+rVV10 by independent particles, moved to HSE06's gap, without excitons, local fields, phonons or spin–orbit coupling", "program": "dft", "known_error": "In our tests on three crystals of molecules or rare-gas atoms the refractive index was 6 to 9% too high, partly because their relaxed cells are denser than the measured ones."}, "notes": ["Local fields, which are strong in a molecule or a molecular ion, would lower the index most along its bonds, and can halve the birefringence.", "The onsets rest on HSE06's gap, which is too narrow in such crystals, and leave out excitons, which lower a real edge and so take back much of that error, or reverse it. In our two tests, that gap lay 0.3 and 0.4 eV above the measured edge of absorption.", "The remaining notes are on the crystal's structure and ground state.", "In a crystal of molecules, the gap in r²SCAN+rVV10 was typically 35 to 45% narrower than by G₀W₀ in our tests."], "values": {"refractive_index_at_long_wavelengths": 1.68, "electronic_permittivity": 2.82, "refractive_index_at_589_nm": 1.72, "refractive_index_at_589_nm_by_polarisation": {"at 22° from c": 1.57, "at 9° from a": 1.74, "at 43° from b": 1.83}, "birefringence_at_long_wavelengths": 0.22, "birefringence_at_589_nm": 0.26, "abbe_number": 25, "onset_of_direct_absorption_at_1_per_μm_eV": 4.42, "onset_above_band_gap_eV": 0.16, "onset_of_direct_absorption_at_10_per_μm_eV": 4.45, "direct_absorption_at_589_nm_per_μm": 0, "efficiency_of_an_ideal_solar_cell_0.5_μm_thick_by_direct_absorption_percent": 0.0}, "structure": {"cell": {"a": 6.939, "b": 7.547, "c": 12.827, "alpha": 96.33, "beta": 88.56, "gamma": 114.3}, "sites": [["N", "2i", 0.225, 0.442, 0.4758], ["H", "2i", 0.0275, 0.1586, 0.8751], ["H", "2i", 0.0514, 0.476, 0.8417], ["H", "2i", 0.0603, 0.4792, 0.2694], ["H", "2i", 0.0902, 0.6812, 0.5641], ["H", "2i", 0.0513, 0.3449, 0.1468], ["H", "2i", 0.0978, 1.0054, 0.6358], ["H", "2i", 0.0841, 0.7743, 0.3571], ["H", "2i", 0.1204, 0.0904, 0.1689], ["H", "2i", 0.1874, 0.9855, 0.0517], ["H", "2i", 0.1969, 0.6538, 0.0006], ["H", "2i", 0.3528, 0.8616, 0.3948], ["H", "2i", 0.2937, 0.9422, 0.7545], ["H", "2i", 0.3042, 0.4804, 0.0093], ["H", "2i", 0.3542, 0.9181, 0.8833], ["H", "2i", 0.3748, 0.3026, 0.8101], ["H", "2i", 0.3944, 0.7698, 0.7768], ["H", "2i", 0.456, 0.6072, 0.2955], ["H", "2i", 0.4348, 0.772, 0.5581], ["H", "2i", 0.4478, 0.4484, 0.1822], ["H", "2i", 0.4733, 0.7316, 0.0163], ["Si", "2i", 0.3171, 0.8953, 0.2084], ["C", "2i", 0.049, 0.1127, 0.3943], ["C", "2i", 0.0523, 0.2921, 0.4347], ["C", "2i", 0.0767, 0.4902, 0.1852], ["C", "2i", 0.1322, 0.9582, 0.1314], ["C", "2i", 0.2347, 0.083, 0.3958], ["C", "2i", 0.2395, 0.8945, 0.3516], ["C", "2i", 0.2952, 0.6412, 0.1591], ["C", "2i", 0.319, 0.6273, 0.0398], ["C", "2i", 0.4047, 0.4158, 0.4773], ["C", "2i", 0.4154, 0.2401, 0.4383], ["C", "2i", 0.4064, 0.9172, 0.8022], ["C", "2i", 0.4661, 0.5974, 0.2099]], "relaxed_in": "r²SCAN+rVV10", "starting_structure": "a measured one from the Crystallography Open Database"}, "ground_state": {"method": "r²SCAN+rVV10", "program": "dft", "energy_above_hull_meV_per_atom": 132, "magnetic_order": "none"}, "notes_on_the_results": {"notes": ["Every transition is moved up by 0.79 eV, which makes the least direct gap 4.38 eV, as in HSE06. The band gap in HSE06 is 4.25 eV, and without phonons nothing is absorbed between the two.", "The transition across r²SCAN+rVV10's least direct gap, at Γ, is weak: its Kane energy 2|p|²/m is 0.03 eV, as a mean over polarisations. The first transition at that point whose mean Kane energy is 1 eV or more lies 0.24 eV higher. But absorption is strong just above that gap, so the transition across the least direct gap doesn't describe the edge.", "Some polarisation reaches 1 per μm at 4.40 eV, and at 5.17 eV all of them do, a spread of 0.78 eV. The first polarisation lies at 51° from a and the last at 18° from c, 73° apart.", "Up to 11 eV, the mean ε₂, smoothed by 0.1 eV, has peaks of 3.1 at 4.5 eV, 2.0 at 5.4 eV and 1.2 at 6.4 eV.", "The remaining notes are on the crystal's structure and ground state.", "Its volume ends 5% smaller than in the measured structure from which it began. The calculation leaves out thermal and zero-point expansion."]}, "run_times": {"this_property": ["HSE06 single point with band energies (68 atoms, 12 k-points, bands at 7 k-points): 22 s on 32 vCPUs (Intel Xeon).", "r²SCAN+rVV10 single point with independent-particle optics (68 atoms, 32 k-points, 16-point k-mesh for the optics, 231 bands, k·p interpolation between the k-points): 41 s on 16 vCPUs (Intel Xeon).", "r²SCAN+rVV10 single point with independent-particle optics (68 atoms, 32 k-points, 1 k-point for the optics, 99 empty bands): 32 s on 16 vCPUs (AMD EPYC).", "Together these used 31 vCPU-minutes."]}}